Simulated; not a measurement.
{"formula": "Ag4BiF10", "space_group": "I4/m", "property": "electric field gradients and quadrupole couplings", "method": {"name": "r²SCAN", "program": "dft", "known_error": "In our tests on 74 crystals, none a known magnet or with a U, 83 quadrupole couplings lay typically 10% from the measured ones, but small ones can be far off, and in four salts with nearly degenerate d orbitals Fe's Mössbauer splittings were mostly 1.6 to 3 times too large."}, "notes": ["The gradients are for atoms at rest. Vzz is the tensor's principal value of largest size. A coupling is the size of eQVzz/h, for the isotope's tabulated quadrupole moment Q (Stone, IAEA, INDC(NDS)-0833, 2021, and for Bi arXiv:2503.19488). A site's number counts its element's sites in the structure's order. The gradients are calculated with harder PAW data than usual, which can change the gradients at elements other than Bi by about a tenth.", "Spin–orbit coupling is left out, which can move the gradients at and beside Bi. In our tests it moved some heavy elements' by next to nothing, and Bi's in Bi₂Se₃ by over half.", "The gradients are those of the magnetic state, whose order, uneven filling of the orbitals or slight distortion can give a site a gradient or an asymmetry that the structure's symmetry forbids. Where it makes a site's atoms differ, the largest is given. An NQR line leaves out the hyperfine field of that order, which would split it.", "The remaining notes are on the crystal's structure and ground state.", "Without a U, r²SCAN can turn an insulating oxide or halide with moments into a metal.", "r²SCAN can give a metal moments that are too large, or that the real one lacks, and can choose the wrong order."], "caution": "Some of these results are doubtful; see the notes after them.", "values": {"sites": {"Ag": {"Vzz_1e21_V_per_m2": -16.5, "asymmetry": 0.26}, "Bi": {"Vzz_1e21_V_per_m2": -1.93, "asymmetry": 0.0, "Vzz_axis": "along c", "isotope": "209Bi", "quadrupole_coupling_size_MHz": 19.7, "highest_NQR_line_MHz": 3.28}, "F1": {"Vzz_1e21_V_per_m2": -1.52, "asymmetry": 0.0}, "F2": {"Vzz_1e21_V_per_m2": 6.5, "asymmetry": 0.74}}}, "structure": {"cell": {"a": 8.682, "c": 5.5}, "sites": [["Ag", "8h", 0.1967, 0.4066, 0], ["Bi", "2a", 0, 0, 0], ["F", "4d", 0, 0.5, 0.25], ["F", "16i", 0.1193, 0.1808, 0.2524]], "relaxed_in": "r²SCAN", "starting_structure": "a calculated one from the Alexandria database"}, "ground_state": {"method": "r²SCAN", "program": "dft", "energy_above_hull_meV_per_atom": 66, "magnetic_order": "ferromagnetic"}, "notes_on_the_results": {"notes": ["By Löwdin's projections, Bi's p orbital along the axis of Vzz holds 0.43 electrons, and the two across it 0.42 each on average. These counts move charge from anions to cations, so they compare only between sites with like neighbours, and to about 0.03 electron. In our tests an imbalance of under 0.2 electron followed the gradient poorly.", "At Ag, F1 and F2, a coarser mesh of k-points may change the gradient by up to a quarter, or by 0.04 × 10²¹ V/m² where it is small."]}, "run_times": {"this_property": ["r²SCAN single point with electric field gradients, 2 runs (15 atoms, spin-polarised, 800 eV cutoff): 80 s (500 k-points) and 2.0 min (1,215 k-points) on 16 vCPUs.", "r²SCAN single point (15 atoms, 648 k-points, spin-polarised): 87 s on 16 vCPUs (Intel Xeon).", "Together these used 76 vCPU-minutes."]}}